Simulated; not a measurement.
{"formula": "Hf4CoNiP2", "space_group": "Pm", "property": "orbital make-up of the electronic states", "method": {"name": "r²SCAN, with Löwdin's projections of the states", "program": "our DFT code", "known_error": "In our tests on 61 crystals, our DFT code and VASP agreed within 0.05 eV on a centre and 1 point on a share nine times in ten, but another choice of orbitals often changes a share by 10 to 60% of itself, and typically moves a centre by 0.1 eV, or by 0.3 for an early metal's d and 0.7 for a metal's p."}, "notes": ["Our DFT code projects the states on free atoms' orbitals, made orthogonal by Löwdin's method, and our own script averages over energy, so counts and shares are approximate.", "A shell's centre is the mean energy of the middle 80% of its filled states, over all its element's atoms, and its marks are the means around their 10% and 90% points. Its count includes its share of the bonds, so a formally empty shell has one too.", "Energies are from the Fermi level, and states are counted down to −12 eV, or −17 for Hf 5d and P 3p. A shell may have gaps between its marks, so its centre is a mean and needn't be a level. Weight in a distant band can pull a mark far out, and the centre too.", "Densities of states are of both spins, and are converged to about 5%, except beside narrow peaks and in dips. Those at the Fermi level are averaged over about 0.1 eV, so beside a steep edge they take in its tail.", "The rest of the states lies in shells that aren't named, such as most elements' outer s, or in no orbital, as between the atoms. Most metals' empty p shells aren't projected on, so their neighbours' counts and shares take in part of that weight.", "These states are calculated without spin–orbit coupling, which would split Hf 5d.", "The remaining notes are on the crystal's structure and ground state.", "r²SCAN puts the magnetic metals Cr, Fe and Co too low in energy beside many of their compounds, so one that has been made can seem unstable, most of all where that element is among its competing phases."], "caution": "The crystal's structure or ground state is in some doubt; see the notes after the results.", "values": {"filled_shells": {"Hf 5d": {"electrons_per_atom": 3.1, "centre_eV": -2.42, "lower_mark_eV": -6.7, "upper_mark_eV": -0.4}, "Co 3d": {"electrons_per_atom": 7.9, "centre_eV": -1.99, "lower_mark_eV": -3.6, "upper_mark_eV": -0.8}, "Ni 3d": {"electrons_per_atom": 8.8, "centre_eV": -2.47, "lower_mark_eV": -3.9, "upper_mark_eV": -1.2}, "P 3p": {"electrons_per_atom": 3.8, "centre_eV": -4.58, "lower_mark_eV": -6.5, "upper_mark_eV": -1.4}}, "states_at_the_fermi_level_per_eV_per_atom": 0.52, "mean_states_per_eV_per_atom_in_ranges_from_the_fermi_level": {"−1.5 to 0 eV": 0.83, "−0.3 to 0 eV": 0.56, "0 to 0.3 eV": 0.49, "0 to 1.5 eV": 0.51}, "shares_at_the_fermi_level_percent": {"Hf 5d": 60, "Co 3d": 15, "Ni 3d": 9, "P 3p": 5, "the rest": 11}, "states_at_the_fermi_level_per_eV_per_atom_of_its_element": {"Hf 5d": 0.62, "Co 3d": 0.63, "Ni 3d": 0.38, "P 3p": 0.1}}, "structure": {"cell": {"a": 5.156, "b": 3.575, "c": 7.394, "beta": 109.28}, "sites": [["Hf", "1a", 0, 0, 0], ["Hf", "1a", 0.4876, 0, 0.4969], ["Hf", "1b", 0.0687, 0.5, 0.6513], ["Hf", "1b", 0.5526, 0.5, 0.1363], ["Co", "1a", 0.4172, 0, 0.8663], ["Ni", "1b", 0.1333, 0.5, 0.2827], ["P", "1a", 0.9171, 0, 0.3621], ["P", "1b", 0.6375, 0.5, 0.782]], "relaxed_in": "r²SCAN", "starting_structure": "a calculated one from the Open Quantum Materials Database"}, "ground_state": {"method": "r²SCAN", "program": "our DFT code", "energy_above_hull_meV_per_atom": 8, "magnetic_order": "antiferromagnetic"}, "notes_on_the_results": {"notes": ["Within 1.5 eV of the Fermi level the density of states, per eV and atom and averaged over about 0.1 eV, is highest (1.12) at −1.40 eV. Within 1.5 eV of the Fermi level it is lowest (0.36) at the upper end of that range.", "The remaining notes are on the crystal's structure and ground state.", "DFT often gives a metal weak moments that the real one lacks, so this one's may not be real."]}, "run_times": {"this_property": ["Our DFT code, r²SCAN single point with density of states (16 atoms, 180 k-points, 1,440-point k-mesh for the density of states, spin-polarised): 7.3 min on 16 vCPUs (AMD EPYC)."]}}